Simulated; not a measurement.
{"formula": "C22H32CdN12O10", "space_group": "P-1", "property": "refractive index and optical absorption", "method": {"name": "r²SCAN+rVV10 by independent particles, moved to HSE06's gap, without excitons, local fields, phonons or spin–orbit coupling", "program": "dft", "known_error": "In our tests on three crystals of molecules or rare-gas atoms the refractive index was 6 to 9% too high, partly because their relaxed cells are denser than the measured ones."}, "notes": ["Local fields, which are strong in a molecule or a molecular ion, would lower the index most along its bonds, and can halve the birefringence, though they hardly changed a carbonate's.", "The onsets rest on HSE06's gap, which is too narrow in such crystals, and leave out excitons, which lower a real edge and so take back much of that error, or reverse it. In our two tests, that gap lay 0.3 and 0.4 eV above the measured edge of absorption.", "Coordinates of k are in the reciprocal axes of the conventional cell.", "The remaining notes are on the crystal's structure and ground state.", "In a crystal of molecules, the gap in r²SCAN+rVV10 was typically 35 to 45% narrower than by G₀W₀ in our tests."], "caution": "Some of these results are doubtful; see the notes after them.", "structure": {"cell": {"a": 8.479, "b": 8.82, "c": 10.583, "alpha": 107.53, "beta": 107.1, "gamma": 102.75}, "sites": [["Cd", "1a", 0, 0, 0], ["C", "2i", 0.1148, 0.7119, 0.4503], ["C", "2i", 0.1343, 0.2319, 0.4966], ["C", "2i", 0.1812, 0.5003, 0.666], ["C", "2i", 0.2277, 0.6039, 0.1109], ["C", "2i", 0.2928, 0.4942, 0.0347], ["C", "2i", 0.3578, 0.556, 0.6905], ["C", "2i", 0.3786, 0.1643, 0.4498], ["C", "2i", 0.4359, 0.4482, 0.621], ["C", "2i", 0.4431, 0.2725, 0.8754], ["C", "2i", 0.4622, 0.5557, 0.04], ["C", "2i", 0.478, 0.828, 0.193], ["O", "2i", 0.0343, 0.8758, 0.1658], ["O", "2i", 0.0377, 0.0899, 0.4084], ["O", "2i", 0.1055, 0.2583, 0.1863], ["O", "2i", 0.2719, 0.0279, 0.0099], ["O", "2i", 0.4086, 0.5168, 0.3625], ["N", "2i", 0.0697, 0.342, 0.5712], ["N", "2i", 0.1442, 0.6258, 0.7454], ["N", "2i", 0.2973, 0.7569, 0.8173], ["N", "2i", 0.3155, 0.7687, 0.1872], ["N", "2i", 0.3139, 0.2875, 0.5264], ["N", "2i", 0.4262, 0.7187, 0.7865], ["H", "2i", 0.0236, 0.3111, 0.2161], ["H", "2i", 0.0422, 0.9581, 0.256], ["H", "2i", 0.1332, 0.7688, 0.3749], ["H", "2i", 0.0981, 0.5574, 0.1111], ["H", "2i", 0.1484, 0.856, 0.1869], ["H", "2i", 0.157, 0.6022, 0.4315], ["H", "2i", 0.19, 0.8036, 0.5601], ["H", "2i", 0.2231, 0.3432, 0.2385], ["H", "2i", 0.2099, 0.3631, 0.9738], ["H", "2i", 0.2999, 0.9383, 0.9474], ["H", "2i", 0.3111, 0.214, 0.8651], ["H", "2i", 0.3258, 0.0435, 0.4556], ["H", "2i", 0.3792, 0.1181, 0.0864], ["H", "2i", 0.339, 0.1485, 0.3375], ["H", "2i", 0.4527, 0.0372, 0.7465], ["H", "2i", 0.4793, 0.7876, 0.498]], "relaxed_in": "r²SCAN+rVV10", "starting_structure": "a measured one from the Crystallography Open Database"}, "values": {"refractive_index_at_long_wavelengths": 1.75, "electronic_permittivity": 3.06, "refractive_index_at_589_nm": 1.79, "refractive_index_at_589_nm_by_polarisation": {"at 28° from c": 1.5, "at 45° from a": 1.88, "another way at 45° from a": 1.97}, "birefringence_at_long_wavelengths": 0.409, "birefringence_at_589_nm": 0.464, "abbe_number": 22, "onset_of_direct_absorption_at_1_per_μm_eV": 3.85, "onset_above_band_gap_eV": 0.03, "onset_of_direct_absorption_at_10_per_μm_eV": 4.46, "direct_absorption_at_589_nm_per_μm": 0, "efficiency_of_an_ideal_solar_cell_0.5_μm_thick_by_direct_absorption_percent": 0.1}, "ground_state": {"method": "r²SCAN+rVV10", "program": "dft", "energy_above_hull_meV_per_atom": 178, "magnetic_order": "none"}, "notes_on_the_results": {"notes": ["Every transition is moved up by 0.81 eV, which makes the least direct gap 3.85 eV, as in HSE06. The band gap in HSE06 is 3.82 eV, and without phonons nothing is absorbed between the two.", "The transition across r²SCAN+rVV10's least direct gap, at the zone-boundary point k = (0, 0.5, 0), is weak: its Kane energy 2|p|²/m is 0.05 eV, as a mean over polarisations. The first transition at that point whose mean Kane energy is 1 eV or more lies 0.61 eV higher.", "Some polarisation reaches 1 per μm at 3.85 eV, but from 4.03 to 4.41 eV none does, and only at 4.76 eV do they all. The first polarisation lies at 14° from b and the last at 30° from c, 54° apart. In between, the strongest absorption falls back to 0.00 per μm, at 4.21 eV.", "Up to 11 eV, the mean ε₂, smoothed by 0.1 eV, has 5 peaks, of which the lowest in energy and the most prominent are 4.1 at 4.8 eV, 3.2 at 6.0 eV, 2.4 at 6.5 eV and 2.0 at 7.8 eV.", "A weaker band lies below the main absorption, and the onset at 1 per μm may be either's.", "The remaining notes are on the crystal's structure and ground state.", "Its volume ends 6% smaller than in the measured structure from which it began. The calculation leaves out thermal and zero-point expansion."]}, "run_times": {"this_property": ["HSE06 single point with band energies (77 atoms, 12 k-points, bands at 6 k-points): 42 s on 32 vCPUs (Intel Xeon).", "r²SCAN+rVV10 single point with independent-particle optics (77 atoms, 36 k-points, 303 bands, k·p interpolation between the k-points): 41 s on 16 vCPUs (AMD EPYC).", "r²SCAN+rVV10 single point with independent-particle optics (77 atoms, 36 k-points, 1 k-point for the optics, 104 empty bands): 47 s on 16 vCPUs (AMD EPYC).", "Together these used 46 vCPU-minutes."]}}